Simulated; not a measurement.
{"formula": "Ca2Ag3Sn2", "space_group": "C2/m", "property": "optical response and colour of a metal", "method": {"name": "r²SCAN", "program": "dft", "known_error": "In our tests on 21 metals, its reflectance near 633 nm missed the measured one by 4 percentage points in the median, but by 19 to 28 in copper, TiN and AuAl₂, and in an earlier test by 38 in VN."}, "notes": ["The spectrum is that of independent particles, without local fields or spin–orbit coupling. The free electrons' damping isn't calculated, but taken as 0.1 eV. The transitions between bands are smeared by 0.1 eV, and their lifetimes, which would smooth peaks and dips, are left out.", "A reflectance is a flat surface's at normal incidence, and the colour is that of its mirror reflection in daylight. They and ε are means over polarisations. The film is free-standing and has that mean ε, and the sunlight is AM1.5G. The sphere is far smaller than the wavelength, and a value for a range is a mean over photon energy.", "r²SCAN puts the filled d bands of Ag too high, so any transitions from them begin too low, in a true metal by some tenths of an eV.", "The lowest plasmon is taken as the first energy at which ε₁ rises through zero with an ε₂ under 2, or under 5 if that zero is sharp. The strongest peak of energy loss can lie far higher. Over 8 eV ε₁ often grazes zero, so the plasmon can be many eV wide, and another zero could have counted. Its energy hasn't been tested against measurement."], "values": {"unscreened_plasma_energy_of_free_electrons_eV": 3.86, "least_unscreened_plasma_energy_over_polarisations_eV": 2.65, "polarisation_of_plasmon_and_onset": "in the direction in which the crystal conducts best", "lowest_plasmon_eV": 11.45, "interband_onset_eV": null, "reflectance_percent": {"450 nm": 53, "550 nm": 58, "633 nm": 58, "650 nm": 58}, "permittivity_at_633_nm": {"ε1": -4.0, "ε2": 18}, "interband_ε2": {"0.5 eV": 43, "0.75 eV": 25, "1 eV": 24, "1.25 eV": 24, "1.5 eV": 27, "2 eV": 18, "3 eV": 10, "5 eV": 5.1}, "plasmonic_quality_−ε1/ε2_at_633_nm": 0.22, "colour_CIELAB": {"L*": 81, "a*": -1, "b*": 4, "C*": 5}, "sunlight_absorbed_by_an_opaque_piece_percent": 42, "daylight_through_a_10_nm_film_percent": 28, "width_of_hyperbolic_range_eV": 0.0, "absorption_of_a_small_sphere_in_water_um2_per_um3": {"400 to 700 nm": 19, "700 to 1350 nm": 5.2}, "mean_interband_ε2_from_800_to_2500_nm": 27}, "structure": {"cell": {"a": 11.168, "b": 4.622, "c": 7.122, "beta": 113.96}, "sites": [["Ca", "4i", 0.3549, 0, 0.2486], ["Ag", "2a", 0, 0, 0], ["Ag", "4i", 0.0992, 0, 0.4294], ["Sn", "4i", 0.3576, 0, 0.7776]], "relaxed_in": "r²SCAN", "starting_structure": "a calculated one from the Alexandria database"}, "ground_state": {"method": "r²SCAN", "program": "dft", "energy_above_hull_meV_per_atom": 84, "magnetic_order": "none"}, "notes_on_the_results": {"notes": ["The free electrons' plasma energy is 3.86 eV (4.5 along b, 4.2 at 54° from a and 2.7 at 30° from c). The plasmon is given for light polarised in the direction in which the crystal conducts best. That polarisation's ε₁ first rises through zero at 1.25 eV, but with an ε₂ of 17 that is too damped to count as a plasmon. The lowest zero that is sharp, or has little loss, is the plasmon at 11.45 eV.", "For light polarised in the direction in which the crystal conducts best, the ε₂ of the transitions between bands is already over 1 at 0.3 eV, the lowest energy that is looked at, so no onset is given. A clear window, in which it stays under 1 just above the plasmon, is looked for only where the plasmon lies under 5 eV.", "At 633 nm, by axis, ε is −17 + 18i at 55° from a, −1.7 + 19i along b and 6.4 + 17i at 31° from c. Depending on the polarisation, the reflectance runs from 47 to 73%, a contrast of 26 points.", "The absorption of a small sphere of it in water has no strong, clear peak between 0.5 and 5 eV, but rises to 90 μm² per μm³ by 5 eV. The sphere's plasmon needs ε₁ near −3.5 and a small ε₂.", "From 0.61 eV to 3.22 eV, ε₁ is negative for one polarisation and positive for another, and that is the widest of several such stretches. But to count as hyperbolic it has to be larger in size than ε₂ in both, and no such range is 0.05 eV wide. Within that stretch it comes nearest at 0.84 eV, where ε is −21 + 20i along b and 12 + 21i at 11° from c."]}, "run_times": {"this_property": ["r²SCAN single point with independent-particle optics (7 atoms, 392 k-points, 196-point k-mesh for the optics, 111 bands, k·p interpolation between the k-points): 2.0 min on 4 vCPUs (AMD EPYC)."]}}